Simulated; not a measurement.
{"formula": "La2ZnGa7", "space_group": "P-4m2", "property": "electric field gradients and quadrupole couplings", "method": {"name": "r²SCAN", "program": "dft", "known_error": "In our tests on 74 crystals, 83 quadrupole couplings of various elements lay typically 10% from the measured ones, and within 25% four times in five, though small ones can be far off."}, "notes": ["The gradients are for atoms at rest. Vzz is the tensor's principal value of largest size. A coupling is the size of eQVzz/h, for the isotope's tabulated quadrupole moment Q (Stone, IAEA, INDC(NDS)-0833, 2021). A site's number counts its element's sites in the structure's order."], "caution": "Some of these results are doubtful; see the notes after them.", "structure": {"cell": {"a": 4.412, "c": 10.328}, "sites": [["La", "2g", 0, 0.5, 0.248], ["Zn", "1a", 0, 0, 0], ["Ga", "1b", 0.5, 0.5, 0], ["Ga", "1c", 0.5, 0.5, 0.5], ["Ga", "1d", 0, 0, 0.5], ["Ga", "2g", 0, 0.5, 0.6315], ["Ga", "2g", 0, 0.5, 0.8708]], "relaxed_in": "r²SCAN", "starting_structure": "a calculated one from the Alexandria database"}, "values": {"sites": {"La": {"Vzz_1e21_V_per_m2": 4.21, "asymmetry": 0.47, "isotope": "139La", "quadrupole_coupling_size_MHz": 21.0, "highest_NQR_line_MHz": 4.39}, "Zn": {"Vzz_1e21_V_per_m2": -4.38, "asymmetry": 0.0, "isotope": "67Zn", "quadrupole_coupling_size_MHz": 12.9, "highest_NQR_line_MHz": 3.88}, "Ga1": {"Vzz_1e21_V_per_m2": -5.8, "asymmetry": 0.0, "Vzz_axis": "along c", "isotope": "69Ga", "quadrupole_coupling_size_MHz": 24.0, "highest_NQR_line_MHz": 12.0}, "Ga2": {"Vzz_1e21_V_per_m2": -6.14, "asymmetry": 0.0, "Vzz_axis": "along c", "isotope": "69Ga", "quadrupole_coupling_size_MHz": 25.4, "highest_NQR_line_MHz": 12.7}, "Ga3": {"Vzz_1e21_V_per_m2": -6.23, "asymmetry": 0.0, "Vzz_axis": "along c", "isotope": "69Ga", "quadrupole_coupling_size_MHz": 25.7, "highest_NQR_line_MHz": 12.9}, "Ga4": {"Vzz_1e21_V_per_m2": -0.23, "asymmetry": 0.36, "Vzz_axis": "along c (towards a neighbouring Ga)", "isotope": "69Ga", "quadrupole_coupling_size_MHz": 0.966, "highest_NQR_line_MHz": 0.493}, "Ga5": {"Vzz_1e21_V_per_m2": -2.44, "asymmetry": 0.1, "Vzz_axis": "at right angles to c", "isotope": "69Ga", "quadrupole_coupling_size_MHz": 10.1, "highest_NQR_line_MHz": 5.04}}}, "ground_state": {"method": "r²SCAN", "program": "dft", "energy_above_hull_meV_per_atom": 0, "magnetic_order": "none"}, "notes_on_the_results": {"notes": ["By Löwdin's projections, Ga1's p orbital along the axis of Vzz holds 0.80 electrons, and the two across it 0.74 each on average; Ga2's p orbital along the axis of Vzz holds 0.79 electrons, and the two across it 0.63 each on average; Ga3's p orbital along the axis of Vzz holds 0.78 electrons, and the two across it 0.63 each on average. These counts move charge from anions to cations, so they compare only between sites with like neighbours, and to about 0.03 electron. In our tests an imbalance of under 0.2 electron followed the gradient poorly.", "At La and Zn, a coarser mesh of k-points may change the gradient by up to a quarter, or by 0.04 × 10²¹ V/m² where it is small."]}, "run_times": {"this_property": ["r²SCAN single point with electric field gradients, 2 runs (10 atoms): 18 s (968 k-points) and 37 s (1,960 k-points) on 16 vCPUs (AMD EPYC).", "r²SCAN single point (10 atoms, 432 k-points): 38 s on 4 vCPUs (AMD EPYC).", "Together these used 17 vCPU-minutes."]}}